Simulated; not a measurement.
{"material": "amorphous SiO₂/largely crystalline HfO₂ with an oxide layer of Bi, at 10.9×10¹⁴ cations/cm²", "family": "thinner and thicker dipole layers between amorphous silica and largely crystalline hafnia", "design": {"dopant": "Bi", "codopant": null, "share": 50, "cations": 12}, "added_cations_1e14_per_cm2": {"Bi": 10.88}, "method": "Learned potentials made this structure. NEP89 quenched the two films, and PET-MAD relaxed them, and then, with every mass set to 25 u, melted the middle of the stack at 5000 K, held it at 3200 K for 4.5 ps, cooled it to 1400 K in 9 ps and then to 100 K, and relaxed it. r²SCAN at 500 eV (PAW, Γ point, dipole correction) then relaxed it for up to 12 steps, towards 0.12 eV/Å. Atoms tagged 0 stayed where the potentials put them, and those tagged 2 moved as one body. The undoped stacks' and crystalline oxides' values were calculated beforehand in the DFT code, with the same PAW files. A threshold shift is the vacuum step of a blank, which is the same stack with a layer of HfO₂, less this stack's. The blank's layer has as many cations as this one. What HSE06 adds to the blank is taken from a blank with eight. No cell was tested for whether bonds still join the silica to the hafnia.", "check_against_measurements": "At this dose the method failed its check. With La, Al and Y, mean shifts from the blank were 0.37 V off, where predicting no shift gives 0.29, though the three came out in the measured order. From the stack with no layer, which wasn't the check's zero, they were 0.20 V off. The measured values were interpolated or scaled from other doses, and the other elements and quantities are unchecked at this one. No measured shift was compared for Bi.", "limits": "There is no silicon channel, gate metal or fixed charge, and the layer was put at the interface by hand. The potentials have no explicit long-range electrostatics. PET-MAD's energies favour large dipoles more than r²SCAN's do, so it probably exaggerates differences between layers. The slab's free faces can set its gap. The melt's height is fixed by an assumed volume for each oxide, which the added thickness mostly repeats.", "note": "This is one small glass. Its step scatters from glass to glass by 0.6 to 1.2 V, depending on the layer, so only the mean of many is a prediction. A state's shares are as the DFT code divides it among the atoms, and another division would give other shares.", "zero_of_the_shifts": "The blank only adds HfO₂ to HfO₂, which should shift nothing, yet its vacuum step lies 0.41 ± 0.05 V from that of the stack with no layer, for an unknown cause. So the zero of these shifts is unsure by about that much, and those from the blank were mostly more negative than the measured ones.", "threshold_shift_of_all_cells_V": {"mean": -0.987, "standard_error": 0.062, "cells": 127, "mean_from_the_stack_with_no_layer": -0.577}, "r2SCAN": {"vacuum_step_hafnia_less_silica_eV": -0.462, "slab_gap_eV": 3.417, "highest_filled_state_shares": {"O": 0.95, "Si": 0.0, "Hf": 0.05, "Bi": 0.0}, "lowest_empty_state_shares": {"O": 0.45, "Si": 0.03, "Hf": 0.02, "Bi": 0.5}, "threshold_shift_V": -1.367, "largest_force_left_eV_per_angstrom": 0.056, "dopants": {"Bi": {"effective_coordination_number": 4.25, "oxygen_bond_angstrom": 2.232, "share_of_its_oxygens_on_Si": 0.47, "share_of_its_oxygens_on_Hf": 0.56}}, "Si_O_Si_bridges": 37, "oxygens_on_one_Si": 22, "O_O_bonds": 0}, "structure_from_the_learned_potentials": {"cell_angstrom": [10.5, 10.5, 31.0], "elements": "O Si O O O O Si O O O Si O O O Si O O Si O Si O Si O O O Si O Si Si O Si Si O O O O Si O O O O O Si O O O O O Si Si Si Si O O O O O O O O Si O O Si Si Si O O Si O Si O O Hf O Hf Hf Hf Hf O Hf O Hf Hf O O Hf O Hf O Hf O Hf O O Hf O O O Hf O Hf O O O O O O O O O O Hf O O O O O O O O O O O Hf Hf Hf O Hf O O Hf O O O O Hf O Hf O Hf O O O O O O Bi O O O O Bi Bi O Bi O O O Bi O O O O Bi Bi O Bi Bi O Bi Bi Bi O", "tags": "010100001001101001000101011101000010001111011110110101011011111010010011112211221221121212112222111112212221122121222111122212211112121112222121111111111111111111111111111111", "positions_angstrom": [[2.121, 7.28, 5.125], [6.898, 8.371, 9.757], [10.264, 1.556, 7.86], [2.015, 3.668, 14.247], [2.691, 8.242, 7.614], [8.355, 8.876, 6.679], [4.831, 10.38, 6.008], [0.05, 10.174, 5.899], [6.092, 9.421, 10.701], [6.27, 8.581, 8.247], [0.687, 0.964, 6.636], [1.316, 0.016, 11.247], [1.343, 2.387, 9.83], [10.127, 7.461, 5.496], [10.208, 1.328, 15.215], [0.096, 8.623, 7.912], [5.405, 4.219, 6.274], [5.961, 5.451, 9.971], [1.073, 3.748, 7.464], [0.381, 2.865, 8.619], [3.674, 9.359, 5.43], [8.825, 4.542, 10.397], [3.021, 3.514, 5.602], [8.565, 8.474, 9.935], [0.8, 4.905, 5.141], [3.732, 6.466, 15.546], [8.715, 8.799, 14.093], [8.161, 4.684, 13.246], [0.868, 6.426, 5.708], [4.839, 5.07, 11.051], [1.425, 3.586, 5.889], [3.498, 0.993, 8.231], [4.831, 1.484, 5.534], [4.603, 10.494, 7.601], [2.554, 2.133, 12.144], [6.742, 6.724, 6.517], [9.913, 8.779, 6.449], [4.023, 2.496, 7.833], [3.378, 0.853, 9.835], [0.699, 1.361, 13.91], [7.262, 4.463, 9.965], [4.405, 5.874, 14.181], [6.857, 8.356, 6.761], [2.75, 5.299, 20.028], [7.154, 7.087, 15.292], [9.681, 3.661, 9.359], [6.537, 6.914, 10.303], [1.055, 6.288, 7.327], [2.141, 2.132, 13.748], [7.632, 7.584, 13.82], [1.317, 7.613, 8.217], [9.88, 7.577, 10.481], [0.813, 2.128, 5.486], [8.738, 1.241, 14.5], [2.126, 0.716, 7.379], [6.748, 0.305, 12.772], [1.241, 4.638, 17.827], [6.137, 9.443, 5.765], [4.274, 9.682, 12.827], [0.968, 7.451, 9.799], [2.127, 1.335, 10.786], [8.924, 4.021, 11.95], [2.644, 7.0, 18.265], [5.452, 5.758, 6.888], [5.805, 9.554, 12.319], [3.242, 7.932, 6.096], [4.287, 6.706, 6.281], [6.414, 8.192, 12.972], [4.372, 2.923, 6.29], [5.309, 5.519, 8.494], [1.695, 5.78, 18.882], [9.399, 6.049, 10.357], [4.552, 10.063, 22.039], [4.651, 6.392, 18.743], [2.542, 3.359, 23.854], [4.293, 4.773, 24.34], [5.63, 2.683, 19.193], [9.509, 3.809, 21.772], [4.292, 10.02, 24.354], [6.047, 5.885, 24.06], [5.948, 9.12, 20.558], [9.541, 3.355, 23.858], [0.792, 4.77, 24.34], [2.585, 0.421, 21.404], [4.349, 5.638, 16.848], [2.542, 0.633, 24.058], [9.39, 0.243, 21.429], [4.291, 8.646, 25.825], [9.264, 9.773, 18.37], [7.788, 3.397, 25.813], [2.639, 9.076, 18.512], [6.308, 3.111, 21.104], [9.543, 2.104, 25.442], [2.542, 8.607, 23.87], [4.289, 3.401, 25.811], [0.794, 10.018, 24.354], [2.992, 10.196, 16.841], [0.421, 6.532, 19.573], [3.924, 1.974, 21.981], [3.72, 9.889, 14.938], [5.81, 7.076, 20.799], [7.794, 4.771, 24.343], [0.792, 6.205, 25.871], [7.477, 10.163, 22.036], [4.293, 0.962, 25.87], [6.04, 3.36, 23.856], [6.04, 8.608, 23.87], [1.416, 2.075, 21.2], [7.914, 4.98, 22.24], [0.793, 0.96, 25.872], [0.795, 3.399, 25.811], [9.725, 8.918, 20.35], [2.543, 7.352, 25.449], [4.264, 4.765, 22.24], [7.798, 6.204, 25.874], [9.542, 0.628, 24.062], [6.045, 0.633, 24.06], [8.844, 8.046, 17.276], [10.377, 0.005, 16.146], [7.821, 0.237, 17.172], [0.741, 10.167, 22.211], [9.544, 5.883, 24.056], [9.541, 8.604, 23.869], [4.292, 6.206, 25.869], [6.027, 5.155, 21.484], [7.791, 10.018, 24.356], [6.043, 2.108, 25.441], [0.701, 8.981, 17.944], [2.676, 3.632, 21.416], [6.54, 6.573, 17.892], [2.78, 0.443, 19.372], [2.543, 2.109, 25.439], [5.843, 0.789, 20.091], [2.541, 5.885, 24.055], [4.222, 8.017, 15.718], [2.306, 8.857, 20.565], [5.866, 1.409, 22.021], [7.793, 0.959, 25.875], [9.544, 7.351, 25.449], [0.793, 8.646, 25.825], [6.044, 7.354, 25.451], [8.695, 2.05, 21.748], [7.788, 8.645, 25.827], [9.576, 0.894, 19.524], [3.637, 2.94, 19.508], [10.335, 8.199, 11.9], [4.92, 1.876, 17.401], [6.665, 1.512, 15.94], [6.643, 4.135, 13.402], [3.269, 1.366, 14.598], [5.582, 4.793, 19.522], [7.425, 9.094, 19.252], [6.557, 8.679, 16.957], [1.988, 8.688, 12.071], [8.826, 4.421, 14.687], [9.363, 3.026, 18.301], [1.849, 9.185, 14.146], [2.106, 6.455, 15.468], [9.17, 4.369, 19.913], [8.654, 6.534, 18.992], [0.006, 2.599, 16.15], [0.862, 4.569, 22.153], [8.206, 6.311, 13.002], [5.653, 10.265, 15.401], [4.6, 4.217, 12.942], [0.627, 4.725, 15.583], [8.928, 5.183, 17.33], [0.727, 7.82, 21.434], [7.054, 5.091, 16.241], [7.242, 3.012, 17.928], [0.313, 8.448, 15.764], [8.811, 0.013, 12.762], [2.838, 1.868, 17.746], [4.699, 8.53, 18.927]]}, "structure_after_r2SCAN": {"cell_angstrom": [10.5, 10.5, 31.0], "elements": "O Si O O O O Si O O O Si O O O Si O O Si O Si O Si O O O Si O Si Si O Si Si O O O O Si O O O O O Si O O O O O Si Si Si Si O O O O O O O O Si O O Si Si Si O O Si O Si O O Hf O Hf Hf Hf Hf O Hf O Hf Hf O O Hf O Hf O Hf O Hf O O Hf O O O Hf O Hf O O O O O O O O O O Hf O O O O O O O O O O O Hf Hf Hf O Hf O O Hf O O O O Hf O Hf O Hf O O O O O O Bi O O O O Bi Bi O Bi O O O Bi O O O O Bi Bi O Bi Bi O Bi Bi Bi O", "tags": "010100001001101001000101011101000010001111011110110101011011111010010011112211221221121212112222111112212221122121222111122212211112121112222121111111111111111111111111111111", "positions_angstrom": [[2.121, 7.28, 5.125], [6.92, 8.397, 9.749], [10.264, 1.556, 7.86], [2.149, 3.674, 14.201], [2.691, 8.242, 7.614], [8.355, 8.876, 6.679], [4.831, 10.38, 6.008], [0.05, 10.174, 5.899], [6.13, 9.499, 10.627], [6.27, 8.581, 8.247], [0.687, 0.964, 6.636], [1.308, 0.052, 11.225], [1.342, 2.416, 9.836], [10.127, 7.461, 5.496], [10.311, 1.321, 15.146], [0.096, 8.623, 7.912], [5.405, 4.219, 6.274], [5.966, 5.48, 9.968], [1.073, 3.748, 7.464], [0.381, 2.865, 8.619], [3.674, 9.359, 5.43], [8.849, 4.59, 10.319], [3.021, 3.514, 5.602], [8.585, 8.506, 9.947], [0.8, 4.905, 5.141], [3.855, 6.485, 15.434], [8.77, 8.881, 13.972], [8.276, 4.8, 13.13], [0.868, 6.426, 5.708], [4.847, 5.06, 11.03], [1.425, 3.586, 5.889], [3.498, 0.993, 8.231], [4.831, 1.484, 5.534], [4.603, 10.494, 7.601], [2.632, 2.149, 12.103], [6.742, 6.724, 6.517], [9.913, 8.779, 6.449], [4.023, 2.496, 7.833], [3.376, 0.848, 9.826], [0.856, 1.328, 13.891], [7.275, 4.505, 9.949], [4.439, 5.933, 14.011], [6.857, 8.356, 6.761], [2.865, 5.23, 19.938], [7.268, 7.095, 15.147], [9.654, 3.661, 9.292], [6.528, 6.948, 10.298], [1.055, 6.288, 7.327], [2.27, 2.138, 13.718], [7.709, 7.657, 13.694], [1.317, 7.613, 8.217], [9.909, 7.6, 10.458], [0.813, 2.128, 5.486], [8.867, 1.276, 14.382], [2.126, 0.716, 7.379], [6.823, 0.403, 12.669], [1.452, 4.591, 17.688], [6.137, 9.443, 5.765], [4.335, 9.767, 12.717], [1.01, 7.474, 9.795], [2.14, 1.358, 10.776], [9.034, 4.094, 11.862], [2.856, 6.944, 18.164], [5.452, 5.758, 6.888], [5.873, 9.652, 12.241], [3.242, 7.932, 6.096], [4.287, 6.706, 6.281], [6.474, 8.28, 12.882], [4.372, 2.923, 6.29], [5.309, 5.519, 8.494], [1.882, 5.736, 18.756], [9.434, 6.087, 10.209], [4.73, 9.992, 21.876], [4.871, 6.378, 18.6], [2.702, 3.258, 23.697], [4.453, 4.673, 24.183], [5.797, 2.65, 19.061], [9.659, 3.738, 21.627], [4.452, 9.92, 24.196], [6.207, 5.785, 23.902], [6.148, 9.093, 20.431], [9.701, 3.255, 23.701], [0.952, 4.67, 24.183], [2.755, 0.353, 21.269], [4.541, 5.636, 16.681], [2.702, 0.533, 23.9], [9.557, 0.168, 21.275], [4.451, 8.546, 25.668], [9.449, 9.782, 18.175], [7.948, 3.297, 25.655], [2.837, 9.036, 18.372], [6.461, 3.078, 20.966], [9.703, 2.004, 25.284], [2.702, 8.507, 23.713], [4.449, 3.301, 25.653], [0.954, 9.918, 24.196], [3.149, 10.217, 16.728], [0.591, 6.501, 19.394], [4.093, 1.907, 21.846], [3.862, 9.9, 14.841], [5.988, 7.037, 20.62], [7.954, 4.67, 24.186], [0.952, 6.105, 25.713], [7.648, 10.069, 21.87], [4.453, 0.862, 25.713], [6.2, 3.26, 23.699], [6.2, 8.508, 23.713], [1.584, 1.997, 21.053], [8.063, 4.893, 22.101], [0.953, 0.86, 25.714], [0.955, 3.299, 25.653], [9.912, 8.876, 20.167], [2.703, 7.252, 25.292], [4.429, 4.699, 22.088], [7.958, 6.104, 25.716], [9.702, 0.527, 23.905], [6.205, 0.533, 23.902], [9.018, 8.034, 17.12], [10.448, 0.001, 16.097], [7.934, 0.24, 17.034], [0.905, 10.086, 22.057], [9.704, 5.783, 23.898], [9.701, 8.504, 23.711], [4.452, 6.106, 25.712], [6.186, 5.114, 21.342], [7.951, 9.918, 24.198], [6.203, 2.008, 25.283], [0.902, 8.913, 17.752], [2.834, 3.567, 21.286], [6.737, 6.566, 17.752], [2.935, 0.399, 19.236], [2.703, 2.009, 25.282], [6.019, 0.76, 19.951], [2.701, 5.785, 23.897], [4.336, 8.034, 15.606], [2.485, 8.798, 20.411], [6.026, 1.377, 21.888], [7.953, 0.859, 25.718], [9.704, 7.251, 25.292], [0.953, 8.546, 25.668], [6.204, 7.254, 25.294], [8.851, 1.972, 21.569], [7.948, 8.545, 25.669], [9.743, 0.855, 19.367], [3.806, 2.893, 19.385], [10.395, 8.203, 11.873], [5.074, 1.844, 17.271], [6.773, 1.52, 15.808], [6.767, 4.254, 13.316], [3.437, 1.402, 14.535], [5.743, 4.757, 19.373], [7.608, 9.076, 19.083], [6.713, 8.696, 16.841], [2.047, 8.731, 12.002], [8.969, 4.572, 14.557], [9.505, 3.015, 18.192], [1.976, 9.201, 14.075], [2.222, 6.49, 15.419], [9.312, 4.369, 19.793], [8.828, 6.543, 18.853], [0.071, 2.621, 16.043], [1.011, 4.488, 22.007], [8.29, 6.415, 12.822], [5.802, 10.262, 15.245], [4.711, 4.202, 12.922], [0.767, 4.743, 15.524], [9.122, 5.18, 17.201], [0.897, 7.76, 21.265], [7.247, 5.1, 16.098], [7.404, 3.006, 17.793], [0.448, 8.422, 15.641], [8.883, 0.067, 12.641], [2.99, 1.851, 17.629], [4.887, 8.521, 18.76]]}, "run_times": ["melt and quench of 2 cells with the learned potential PET-MAD, 64 runs (174 atoms): 2,103 to 5,799 s each on 4 vCPUs (AMD EPYC, Intel Xeon).", "r²SCAN relaxation, 127 runs (174 atoms): 125 to 728 s each on 16 vCPUs (AMD EPYC, Intel Xeon).", "HSE06 single point, 4 runs (174 atoms): 515 to 901 s each on 16 vCPUs (AMD EPYC)."]}